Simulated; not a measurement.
{"series": "Guests put into the same voids of amorphous Cu₅₀Zr₅₀, in which only the guest changes", "guest": "K", "host": "amorphous Cu₅₀Zr₅₀", "what": "One extra K atom, put in turn into each cell's roomiest void and the roomiest that lies 4.5 Å or more from that, and the lowest way that was found out of the place in which it comes to rest. That can be the site of a host atom, which it has pushed away. These are single hops, often uphill or with neighbours moving too, and not a path across the film.", "method": "Plane-wave PAW DFT in our DFT code, in neutral cells at the host's own lattice, with a Gaussian smearing of 0.1 eV and no vibrational terms. r²SCAN relaxed the atoms to about 0.025 eV/Å, and ran climbing-image elastic bands to 0.06, at the one k-point (¼, ¼, ¼) and without the program's default test that a top has only one unstable direction. Its energies are single points with a search for lower electronic states, on a shifted 2×2×2 mesh, with a smooth cutoff centred on 510 eV, and are extrapolated to no smearing. PBEsol and RPBE have the same structures, scaled to the host's volume in that functional, with no relaxation or search of their own, so a very low barrier can come out negative. They start from r²SCAN's state, or for a foreign guest from V to Ni afresh, with a moment on it.", "search": "The learned potential PET-MAD-S 1.6 let the guest fall, up to six times, to any lower state that it found within 2 Å or behind a barrier under 0.3 eV. It then pulled it in up to 16 directions until it rested in a well 2 Å or more away, and relaxed up to six of those paths. r²SCAN ran up to four of the lowest. From r²SCAN's start, another learned potential then made bands to up to 32 points around the guest, and r²SCAN ran up to three of the lowest. Where r²SCAN met a lower start, both searches proposed again from there, for up to six rounds in all. r²SCAN's lowest band from the last start that moves the guest 1.8 Å or more is given, with any that ends in a well preferred.", "definitions": "The solution energy is the cell's with the guest, less the host's and that of an atom of the guest's element. Where the host relaxed to a lower state once the guest was taken out, that state is the reference (host_settled_by_eV). The barrier is the path's top over its start, and the top over the element is the sum of those two. Any settling of the glass along the path counts in its top and end. An element's reference is its crystal, relaxed in each functional: body-centred cubic K. A rate is (kT/h) exp(−barrier/kT), with that prefactor assumed, for a guest that is already at the start. It ignores the hop back, and so is no rate of diffusion. Neighbours lie within 0.45 Å of the sum of the two covalent radii. Charges and volumes are Bader's, and are null where the program warned of unstable basins at or beside the guest, and for Be, whose charges proved erratic. Moments are Hirshfeld's, and in a host that is otherwise no magnet a small one on the cell alone may be an artefact. atoms_near lists those within 3.6 Å of the guest, by their x, y and z from it in Å. band is at the one k-point, and gives each image's distance of the guest from its start in Å, and its energy in eV. Of the other bands, an unfinished one was usually stopped as too high, so its top is no saddle, and one to no well ends under 0.05 eV below its top. band's_warnings are the program's own codes. estimated_change_at_a_relaxed_volume_eV comes from the pressures and the bulk modulus, and isn't included in any value.", "lab_check": "This missed its check. In 16 scored cases in glasses of metals alone, the main method's mean barrier was on average 48% from the measured activation energy of diffusion (Hahn et al., 1987; Dörner and Mehrer, 1991; Sharma et al., 1994; Faupel et al., 2003; Rigoni et al., 2024), and too low in all, where our mark was 20%. So these single hops' barriers and rates shouldn't be taken for those of long-range diffusion. Changes between guests in one glass were off by a mean of 0.18 eV, or 65% of their measured size, and 8 of the 8 over 0.3 eV had the right sign. Ag's mean barrier in CuZr was 32% over a doubtful measurement that we had set aside beforehand. No solution energy was checked.", "known_errors": "Sites differ, so in nitrides and carbides a case's mean solution energy has a standard error of about 0.24 eV (34% of its typical size), and its mean barrier one of 0.23 eV (18%). In other hosts those are 0.16 eV (26%) and 0.18 eV (16%). A missed path leaves a barrier too high, and a missed site leaves a solution energy too high and usually its barrier too low. A settling of the glass that no run exposed counts as binding, and leaves a solution energy too low. The later rounds of the search lowered the first round's top by over 0.1 eV in 161 of 791 voids. In 5% of hops the motion across the top is chiefly the host's, so the barrier of the guest's own step may differ. In 15 cases, a search twice as hard from another seed moved 90 solution energies by a mean of 0.24 eV (31% of their mean size): 22 down and 14 up by over 0.1 eV, and at worst by 2.0. It moved 88 barriers by a mean of 0.29 eV (22% of their mean size): 22 down and 24 up by over 0.1 eV, and at worst by 2.5. It moved those 15 cases' mean barriers by a mean of 0.16 eV (12% of their mean size). Going from the one k-point to the mesh moved 1309 barriers of voids and vacancies by a mean of 0.05 eV (5% of their mean size), and a 3×3×3 mesh then moved 16 voids' barriers by a mean of 0.02 eV (1% of their mean size). VASP's r²SCAN, on the same structures, differed from 23 barriers by a mean of 0.005 eV (0.5% of their mean size). The test of a top's order left 13 voids' barriers unchanged, 12 of them in metallic glasses. Three more, in trial cells of nitrides, gave no comparison, as the repeat found a lower start. No larger cell was tried.", "the_host": {"cells": "3 periodic cells with no surface, chosen from four or five for a low energy and no strong Bragg peak, though so small a cell can be partly ordered or demixed. Learned potentials quenched them from the melt (NEP89, under 1 GPa, at about 1 and 6 K/ps). The learned PET-MAD-S 1.6 annealed each briefly and kept whichever of 530 or more local disturbances, swaps of unlike atoms among them, lowered it, and r²SCAN relaxed it to about zero stress. Such a glass can still settle further, and a deposited film can be more porous, less pure or crystalline.", "atoms_in_a_cell": {"Cu": 50, "Zr": 50}, "in_r²SCAN_without_spin": {"density_g_cm3": 7.39, "one_cell's_rough_bulk_modulus_GPa": 120, "states_at_the_Fermi_level_per_eV_and_atom": 0.82}}, "over_the_voids": {"solution_energy_eV": {"count": 6, "mean": {"r²SCAN": 3.72, "PBEsol": 3.68, "RPBE": 3.77}, "r²SCAN's_range": [3.18, 4.38], "r²SCAN's_standard_error": 0.19, "methods'_agreement_beyond_0.05_eV": {"on_each_member's_sign": {"agree": 6, "disagree": 0}, "on_each_pair's_order": {"agree": 12, "disagree": 0, "too_close_to_tell": 3}}}, "barrier_eV": {"count": 6, "mean": {"r²SCAN": 0.94, "PBEsol": 0.89, "RPBE": 0.83}, "r²SCAN's_range": [0.12, 1.8], "r²SCAN's_standard_error": 0.27, "methods'_agreement_beyond_0.05_eV": {"on_each_member's_sign": {"agree": 5, "disagree": 1}, "on_each_pair's_order": {"agree": 13, "disagree": 2}}}, "top_over_the_element_eV": {"count": 6, "mean": {"r²SCAN": 4.66, "PBEsol": 4.57, "RPBE": 4.6}, "r²SCAN's_range": [4.14, 4.98], "r²SCAN's_standard_error": 0.13, "methods'_agreement_beyond_0.05_eV": {"on_each_member's_sign": {"agree": 6, "disagree": 0}, "on_each_pair's_order": {"agree": 10, "disagree": 2, "too_close_to_tell": 3}}}}, "voids": [{"cell": 1, "solution_energy_eV": {"r²SCAN": 3.81, "PBEsol": 3.77, "RPBE": 3.96}, "barrier_eV": {"r²SCAN": 0.71, "PBEsol": 0.69, "RPBE": 0.59}, "top_over_the_element_eV": {"r²SCAN": 4.52, "PBEsol": 4.46, "RPBE": 4.56}, "end_over_start_eV": {"r²SCAN": 0.21, "PBEsol": 0.17, "RPBE": 0.05}, "log10_of_the_hop's_rate_per_s": {"100 °C": {"r²SCAN": 3.4, "PBEsol": 3.6, "RPBE": 4.9, "spread": 1.5}, "400 °C": {"r²SCAN": 7.9, "PBEsol": 8.0, "RPBE": 8.7, "spread": 0.8}}, "in_r²SCAN": {"start's_distance_from_the_void_Å": 2.9, "at_the_start": {"neighbours": {"Cu": {"count": 4, "shortest_Å": 2.75, "mean_Å": 3.03}, "Zr": {"count": 9, "shortest_Å": 2.72, "mean_Å": 3.22}}, "charge_e": 0.42, "volume_Å³": 15.1, "moment_μB": 0.0, "cell's_moment_μB": 1.6, "atoms_near": "Zr 1.01 -1.00 2.32; Cu -1.14 0.33 -2.48; Zr 1.92 2.13 -0.09; Cu 1.43 0.54 -2.45; Zr -2.39 1.69 0.37; Zr -1.89 -2.09 1.11; Cu -0.37 2.47 -1.80; Zr -0.39 -2.28 -2.11; Zr 2.66 -1.45 -1.00; Cu -1.70 0.10 2.93; Zr -0.15 2.33 2.58"}, "host_atoms_displaced_over_1_Å_at_the_start": {"Cu": 1, "Zr": 2}, "rise_in_the_cell's_pressure_on_insertion_GPa": 1.96, "estimated_change_at_a_relaxed_volume_eV": {"solution_energy": -0.17, "barrier": -0.08}, "at_the_top": {"neighbours": {"Cu": {"count": 4, "shortest_Å": 2.82, "mean_Å": 3.1}, "Zr": {"count": 10, "shortest_Å": 2.92, "mean_Å": 3.41}}, "charge_e": 0.48, "volume_Å³": 16.3, "moment_μB": 0.0, "cell's_moment_μB": 2.1, "atoms_near": "Cu 1.80 1.52 -1.55; Zr -2.51 -0.30 -1.45; Cu -2.42 1.62 0.41; Zr 2.59 -1.05 -1.24; Zr -0.09 -3.06 -0.55; Zr 1.19 -1.72 2.38; Zr 0.74 2.87 1.20; Zr -1.30 0.60 2.87; Cu -0.29 2.96 -1.19; Cu -1.50 -2.38 1.98"}, "moving_most_across_the_top": "Zr, 2.9 Å from the guest", "at_the_end": {"neighbours": {"Cu": {"count": 6, "shortest_Å": 2.83, "mean_Å": 3.27}, "Zr": {"count": 9, "shortest_Å": 2.84, "mean_Å": 3.34}}, "charge_e": 0.5, "volume_Å³": 16.0, "moment_μB": 0.1, "cell's_moment_μB": 0.7}, "jump_Å": 3.79, "neighbours_left_behind": 8, "other_atoms_that_moved_over_1_Å": ["Zr 2.7", "Cu 1.6", "Zr 1.5", "Zr 1.5", "Zr 1.2", "Cu 1.1"], "band": [[0.0, 0.0], [0.5, 0.04], [1.1, 0.1], [1.9, 0.31], [2.5, 0.41], [3.1], [3.4, 0.5], [3.6, 0.45], [3.6, 0.34], [3.7, 0.13], [3.8, 0.09]], "proposed_paths_that_gave_no_band": 1, "moved_with_spin": false, "rise_in_the_cell's_pressure_from_start_to_top_GPa": 0.43}}, {"cell": 1, "took_the_site_of_a_host_atom": "Zr", "solution_energy_eV": {"r²SCAN": 3.18, "PBEsol": 3.34, "RPBE": 3.33}, "barrier_eV": {"r²SCAN": 1.8, "PBEsol": 1.47, "RPBE": 1.46}, "top_over_the_element_eV": {"r²SCAN": 4.98, "PBEsol": 4.8, "RPBE": 4.79}, "end_over_start_eV": {"r²SCAN": 1.24, "PBEsol": 0.84, "RPBE": 1.04}, "log10_of_the_hop's_rate_per_s": {"100 °C": {"r²SCAN": -11.4, "PBEsol": -6.9, "RPBE": -6.8, "spread": 4.6}, "400 °C": {"r²SCAN": -0.3, "PBEsol": 2.2, "RPBE": 2.2, "spread": 2.5}}, "in_r²SCAN": {"start's_distance_from_the_void_Å": 2.0, "at_the_start": {"neighbours": {"Cu": {"count": 8, "shortest_Å": 2.83, "mean_Å": 3.17}, "Zr": {"count": 8, "shortest_Å": 3.09, "mean_Å": 3.34}}, "charge_e": 0.53, "volume_Å³": 15.5, "moment_μB": 0.0}, "host_atoms_displaced_over_1_Å_at_the_start": {"Cu": 1, "Zr": 1}, "rise_in_the_cell's_pressure_on_insertion_GPa": 2.36, "estimated_change_at_a_relaxed_volume_eV": {"solution_energy": -0.25, "barrier": 0.01}, "at_the_top": {"neighbours": {"Cu": {"count": 8, "shortest_Å": 2.77, "mean_Å": 3.25}, "Zr": {"count": 8, "shortest_Å": 2.94, "mean_Å": 3.47}}, "charge_e": 0.55, "volume_Å³": 16.3, "moment_μB": 0.0, "cell's_moment_μB": 1.1, "atoms_near": "Cu -1.73 1.00 -1.92; Zr 1.55 -1.49 -2.00; Zr -1.32 -1.35 2.32; Cu -2.96 0.00 0.58; Zr 2.62 0.04 1.63; Cu 1.48 2.36 1.42; Zr -1.88 2.58 0.21; Cu 2.70 1.61 -0.74; Cu 1.29 0.98 -3.00; Cu 2.18 -2.59 0.52; Cu -1.83 1.37 2.57; Zr -0.32 -3.46 0.07; Cu 0.56 0.29 3.50"}, "moving_most_across_the_top": "Cu, 5.1 Å from the guest", "at_the_end": {"neighbours": {"Cu": {"count": 9, "shortest_Å": 2.67, "mean_Å": 3.12}, "Zr": {"count": 6, "shortest_Å": 2.78, "mean_Å": 3.18}}, "charge_e": null, "moment_μB": 0.0, "cell's_moment_μB": 0.8}, "jump_Å": 2.54, "neighbours_left_behind": 8, "other_atoms_that_moved_over_1_Å": ["Cu 3.1", "Zr 3.0", "Cu 2.8", "Cu 2.1", "Zr 2.0", "Zr 1.9", "Cu 1.3", "Zr 1.3", "Zr 1.1", "Zr 1.0"], "band": [[0.0, 0.0], [0.2, 0.6], [0.2, 1.23], [0.3, 1.33], [0.5, 1.3], [0.6, 1.24], [0.8, 1.37], [1.2, 1.53], [1.5, 1.67], [1.9, 1.6], [2.5, 1.17]], "other_bands'_tops_eV": ["2.03", "2.97 (unfinished)"], "moved_with_spin": false, "rise_in_the_cell's_pressure_from_start_to_top_GPa": -0.04}}, {"cell": 2, "solution_energy_eV": {"r²SCAN": 4.02, "PBEsol": 4.01, "RPBE": 4.11}, "barrier_eV": {"r²SCAN": 0.12, "PBEsol": -0.17, "RPBE": -0.08}, "top_over_the_element_eV": {"r²SCAN": 4.14, "PBEsol": 3.84, "RPBE": 4.03}, "end_over_start_eV": {"r²SCAN": 0.0, "PBEsol": -0.27, "RPBE": -0.32}, "log10_of_the_hop's_rate_per_s": {"100 °C": {"r²SCAN": 11.3, "PBEsol": 12.9, "RPBE": 12.9, "spread": 1.6}, "400 °C": {"r²SCAN": 12.3, "PBEsol": 13.1, "RPBE": 13.1, "spread": 0.8}}, "in_r²SCAN": {"start's_distance_from_the_void_Å": 1.3, "at_the_start": {"neighbours": {"Cu": {"count": 5, "shortest_Å": 2.75, "mean_Å": 3.17}, "Zr": {"count": 9, "shortest_Å": 2.86, "mean_Å": 3.28}}, "charge_e": null, "moment_μB": 0.0, "cell's_moment_μB": 1.9, "atoms_near": "Cu -1.07 -1.37 2.13; Zr 1.71 -1.66 -1.58; Zr -0.11 1.59 -2.46; Zr 1.38 2.47 0.96; Cu -1.49 -0.89 -2.44; Zr -1.81 1.20 2.12; Cu -0.89 -2.98 -0.76; Zr 1.47 -0.55 2.94; Cu -1.04 3.26 0.01; Zr -3.05 -1.54 -0.26; Cu 3.22 0.64 1.22; Zr 0.71 -3.30 1.23"}, "host_atoms_displaced_over_1_Å_at_the_start": {"Zr": 1}, "rise_in_the_cell's_pressure_on_insertion_GPa": 2.11, "estimated_change_at_a_relaxed_volume_eV": {"solution_energy": -0.2, "barrier": 0.09}, "at_the_top": {"neighbours": {"Cu": {"count": 5, "shortest_Å": 2.82, "mean_Å": 3.09}, "Zr": {"count": 9, "shortest_Å": 2.93, "mean_Å": 3.31}}, "charge_e": 0.49, "volume_Å³": 15.7, "moment_μB": 0.0, "cell's_moment_μB": 2.6, "atoms_near": "Cu 0.33 -2.38 1.48; Zr -0.34 -0.12 2.90; Cu 0.26 2.82 -0.77; Zr -2.06 1.19 -1.74; Zr 2.57 1.63 0.46; Cu -0.38 -1.40 -2.72; Zr 2.29 -1.85 -1.01; Zr 1.08 0.88 -2.87; Zr -1.90 -2.49 -0.74; Cu -3.24 0.06 0.41; Cu -2.14 -1.83 1.83"}, "moving_most_across_the_top": "Zr, 2.9 Å from the guest", "at_the_end": {"neighbours": {"Cu": {"count": 6, "shortest_Å": 2.88, "mean_Å": 3.25}, "Zr": {"count": 10, "shortest_Å": 2.9, "mean_Å": 3.44}}, "charge_e": null, "moment_μB": 0.0, "cell's_moment_μB": 0.8}, "jump_Å": 2.13, "neighbours_left_behind": 4, "other_atoms_that_moved_over_1_Å": ["Zr 1.9", "Zr 1.4", "Zr 1.3"], "band": [[0.0, 0.0], [0.2, 0.07], [0.5, 0.18], [0.7, 0.22], [1.0, 0.22], [1.2, 0.27], [1.4], [1.7, 0.24], [2.0, 0.09], [2.1, 0.05], [2.1, 0.01]], "other_bands'_tops_eV": ["0.35", "0.76 (unfinished)", "0.82 (unfinished)", "2.08 (unfinished)"], "moved_with_spin": false, "rise_in_the_cell's_pressure_from_start_to_top_GPa": -0.55}}, {"cell": 2, "took_the_site_of_a_host_atom": "Cu", "solution_energy_eV": {"r²SCAN": 3.21, "PBEsol": 3.21, "RPBE": 3.31}, "barrier_eV": {"PBEsol": 1.65, "RPBE": 1.52}, "top_over_the_element_eV": {"r²SCAN": 4.85, "PBEsol": 4.87, "RPBE": 4.83}, "end_over_start_eV": {"PBEsol": 0.6, "RPBE": 0.49}, "log10_of_the_hop's_rate_per_s": {"100 °C": {"r²SCAN": -9.3, "PBEsol": -9.5, "RPBE": -7.6, "spread": 1.9}, "400 °C": {"r²SCAN": 0.8, "PBEsol": 0.8, "RPBE": 1.8, "spread": 1.0}}, "in_r²SCAN": {"start's_distance_from_the_void_Å": 2.0, "at_the_start": {"neighbours": {"Cu": {"count": 7, "shortest_Å": 2.98, "mean_Å": 3.32}, "Zr": {"count": 9, "shortest_Å": 2.94, "mean_Å": 3.3}}, "charge_e": null, "moment_μB": 0.1, "cell's_moment_μB": 2.7, "atoms_near": "Zr -2.92 0.15 0.36; Cu 2.00 0.23 -2.20; Cu 1.51 -1.68 1.96; Zr 0.17 2.37 -1.97; Zr 0.19 -1.88 -2.48; Cu 2.43 1.96 -0.39; Zr -1.28 -1.90 2.35; Zr 2.59 -1.97 -0.59; Zr 0.06 3.19 0.99; Cu -2.33 -2.38 -0.44; Cu -2.13 2.60 -0.39; Zr 2.65 0.98 1.95; Zr -1.51 1.09 2.99; Cu 0.79 0.08 3.51"}, "host_atoms_displaced_over_1_Å_at_the_start": {"Cu": 3, "Zr": 3}, "rise_in_the_cell's_pressure_on_insertion_GPa": 2.39, "estimated_change_at_a_relaxed_volume_eV": {"solution_energy": -0.26, "barrier": -0.04}, "at_the_top": {"neighbours": {"Cu": {"count": 6, "shortest_Å": 2.49, "mean_Å": 2.84}, "Zr": {"count": 9, "shortest_Å": 2.87, "mean_Å": 3.62}}, "charge_e": null, "moment_μB": 0.0, "atoms_near": "Cu -1.96 -1.38 0.68; Cu 0.61 2.26 -1.05; Cu 2.68 -0.82 0.47; Cu -0.89 0.44 2.69; Zr 0.32 -2.66 -1.03; Zr 1.05 2.21 1.87; Cu 1.36 -0.88 2.69; Cu -0.05 0.06 -3.15; Zr 2.63 0.23 -2.18; Zr -2.31 2.55 0.33"}, "moving_most_across_the_top": "Cu, 2.5 Å from the guest", "at_the_end": {"neighbours": {"Cu": {"count": 7, "shortest_Å": 2.85, "mean_Å": 3.22}, "Zr": {"count": 10, "shortest_Å": 2.97, "mean_Å": 3.58}}, "charge_e": 0.57, "volume_Å³": 16.4, "moment_μB": 0.0, "cell's_moment_μB": 0.5}, "jump_Å": 1.82, "neighbours_left_behind": 4, "other_atoms_that_moved_over_1_Å": ["Cu 3.7", "Cu 2.1", "Cu 2.0", "Cu 1.0"], "band": [[0.0, 0.0], [0.2, 0.49], [0.3, 0.62], [0.6, 0.54], [1.1, 1.01], [1.9, 1.61], [2.3], [2.4, 1.56], [2.3, 1.25], [2.1, 0.98], [1.8, 0.8]], "other_bands'_tops_eV": ["2.60 (unfinished)", "2.74 (unfinished)"], "moved_with_spin": false, "rise_in_the_cell's_pressure_from_start_to_top_GPa": 0.18}}, {"cell": 3, "took_the_site_of_a_host_atom": "Cu", "solution_energy_eV": {"r²SCAN": 3.73, "PBEsol": 3.77, "RPBE": 3.78}, "barrier_eV": {"r²SCAN": 0.81, "PBEsol": 0.95, "RPBE": 0.84}, "top_over_the_element_eV": {"r²SCAN": 4.54, "PBEsol": 4.73, "RPBE": 4.62}, "end_over_start_eV": {"r²SCAN": 0.04, "PBEsol": 0.13, "RPBE": 0.11}, "log10_of_the_hop's_rate_per_s": {"100 °C": {"r²SCAN": 2.0, "PBEsol": 0.0, "RPBE": 1.6, "spread": 2.0}, "400 °C": {"r²SCAN": 7.1, "PBEsol": 6.0, "RPBE": 6.9, "spread": 1.1}}, "in_r²SCAN": {"start's_distance_from_the_void_Å": 1.9, "at_the_start": {"neighbours": {"Cu": {"count": 8, "shortest_Å": 2.77, "mean_Å": 3.15}, "Zr": {"count": 7, "shortest_Å": 2.88, "mean_Å": 3.28}}, "charge_e": 0.53, "volume_Å³": 15.4, "moment_μB": 0.0, "cell's_moment_μB": 3.1, "atoms_near": "Cu -0.13 -2.73 0.47; Cu 2.20 -0.63 1.60; Zr -2.33 1.44 -0.90; Cu -2.49 -1.46 0.39; Cu -1.13 2.28 1.57; Zr -0.50 -2.26 -2.11; Zr 1.83 2.31 1.21; Zr 2.00 1.71 -1.86; Zr 2.65 -1.63 -0.99; Cu -0.11 3.20 -0.65; Zr -0.16 0.43 3.31; Cu 0.04 -2.02 2.71; Cu -1.62 -0.11 -3.09; Cu -0.56 2.02 -2.90"}, "host_atoms_displaced_over_1_Å_at_the_start": {"Cu": 1}, "rise_in_the_cell's_pressure_on_insertion_GPa": 2.28, "estimated_change_at_a_relaxed_volume_eV": {"solution_energy": -0.24, "barrier": -0.17}, "at_the_top": {"neighbours": {"Cu": {"count": 5, "shortest_Å": 2.8, "mean_Å": 3.16}, "Zr": {"count": 11, "shortest_Å": 3.03, "mean_Å": 3.52}}, "charge_e": null, "moment_μB": 0.0, "cell's_moment_μB": 0.5, "atoms_near": "Cu -1.96 1.29 -1.53; Cu -1.44 2.44 1.04; Zr 0.57 1.49 2.58; Zr 0.14 -1.66 -2.63; Zr 1.46 -2.80 0.40; Cu 0.88 -1.54 2.68; Zr 2.90 1.56 -0.23; Cu -2.80 -1.03 -1.40; Zr -3.26 0.53 0.92; Cu -0.15 1.21 -3.24; Zr -1.56 -3.08 -0.37"}, "moving_most_across_the_top": "Zr, 3.3 Å from the guest", "at_the_end": {"neighbours": {"Cu": {"count": 4, "shortest_Å": 2.79, "mean_Å": 3.05}, "Zr": {"count": 11, "shortest_Å": 2.97, "mean_Å": 3.49}}, "charge_e": null, "moment_μB": 0.0, "cell's_moment_μB": 0.3}, "jump_Å": 2.07, "neighbours_left_behind": 4, "other_atoms_that_moved_over_1_Å": ["Zr 2.9", "Zr 2.0", "Zr 1.5", "Cu 1.1", "Cu 1.1", "Cu 1.1", "Zr 1.0"], "band": [[0.0, 0.0], [0.6, 0.51], [0.1, 0.09], [0.2, 0.1], [1.2, 0.68], [2.2, 0.74], [2.1, 0.02]], "other_bands'_tops_eV": ["1.72 (unfinished)"], "moved_with_spin": false, "rise_in_the_cell's_pressure_from_start_to_top_GPa": 0.71}}, {"cell": 3, "solution_energy_eV": {"r²SCAN": 4.38, "PBEsol": 4.0, "RPBE": 4.12}, "barrier_eV": {"r²SCAN": 0.55, "PBEsol": 0.73, "RPBE": 0.66}, "top_over_the_element_eV": {"r²SCAN": 4.93, "PBEsol": 4.72, "RPBE": 4.78}, "end_over_start_eV": {"r²SCAN": 0.09, "PBEsol": 0.29, "RPBE": 0.21}, "log10_of_the_hop's_rate_per_s": {"100 °C": {"r²SCAN": 5.5, "PBEsol": 3.1, "RPBE": 4.0, "spread": 2.4}, "400 °C": {"r²SCAN": 9.1, "PBEsol": 7.7, "RPBE": 8.2, "spread": 1.4}}, "in_r²SCAN": {"start's_distance_from_the_void_Å": 1.3, "at_the_start": {"neighbours": {"Cu": {"count": 7, "shortest_Å": 2.9, "mean_Å": 3.3}, "Zr": {"count": 9, "shortest_Å": 2.87, "mean_Å": 3.32}}, "charge_e": 0.51, "volume_Å³": 15.9, "moment_μB": 0.0, "cell's_moment_μB": 1.4, "atoms_near": "Zr -0.72 -2.54 -1.14; Zr -0.81 2.10 1.80; Cu 2.14 -1.61 -1.11; Cu -1.52 2.25 -1.06; Zr 2.84 1.22 -0.85; Cu 0.83 3.15 -0.22; Zr 2.48 -1.26 1.73; Zr -0.91 -0.31 -3.20; Cu 0.69 2.01 -2.61; Cu -1.17 -2.57 1.88; Zr -3.25 0.04 -1.08; Zr 0.05 -0.40 3.51; Zr -2.72 -0.47 2.23; Cu 1.83 -0.18 -3.05"}, "host_atoms_displaced_over_1_Å_at_the_start": {"Cu": 6, "Zr": 2}, "rise_in_the_cell's_pressure_on_insertion_GPa": 1.61, "estimated_change_at_a_relaxed_volume_eV": {"solution_energy": -0.12, "barrier": -0.09}, "at_the_top": {"neighbours": {"Cu": {"count": 5, "shortest_Å": 2.69, "mean_Å": 3.03}, "Zr": {"count": 11, "shortest_Å": 2.9, "mean_Å": 3.58}}, "charge_e": 0.5, "volume_Å³": 15.7, "moment_μB": 0.0, "cell's_moment_μB": 1.3, "atoms_near": "Cu 0.83 2.52 0.40; Zr -1.13 1.31 2.33; Cu -2.18 1.87 -0.45; Zr 2.89 0.37 -0.55; Zr -0.73 -2.89 0.21; Cu 1.91 -2.25 -0.69; Cu 0.62 1.18 -2.73; Zr -0.79 -1.42 -2.71; Zr -3.27 -0.81 -0.58; Cu 1.89 -0.97 -2.78"}, "moving_most_across_the_top": "Zr, 3.0 Å from the guest", "at_the_end": {"neighbours": {"Cu": {"count": 6, "shortest_Å": 2.74, "mean_Å": 3.21}, "Zr": {"count": 10, "shortest_Å": 2.93, "mean_Å": 3.47}}, "charge_e": null, "moment_μB": 0.0, "cell's_moment_μB": 1.5}, "jump_Å": 2.61, "neighbours_left_behind": 6, "other_atoms_that_moved_over_1_Å": ["Cu 4.2", "Zr 1.6", "Cu 1.4", "Zr 1.4", "Zr 1.4", "Zr 1.2"], "band": [[0.0, 0.0], [0.3, 0.12], [0.7, 0.41], [1.0, 0.51], [1.3, 0.28], [1.6, 0.36], [1.9, 0.4], [2.3, 0.41], [2.7, 0.18], [3.0, 0.02], [2.6, -0.05]], "other_bands'_tops_eV": ["0.54", "2.63 (unfinished)"], "moved_with_spin": false, "rise_in_the_cell's_pressure_from_start_to_top_GPa": 0.51}}], "run_times": ["a search for paths on the learned potential PET-MAD-S 1.6 (101 atoms): 1,685 s on 16 vCPUs (Intel Xeon).", "r²SCAN relaxations and elastic bands in our DFT code, for a guest in a void, 10 runs (101 atoms): 39 to 111 s each on one H100.", "searches for saddles and their ends with a learned potential, and not DFT, 7 runs (101 atoms): 2 to 46 s each on one shared H100.", "searches for lower electronic states, and single points in r²SCAN, PBEsol and RPBE, in our DFT code, 7 runs (100 to 101 atoms): 48 to 400 s each on one H100.", "a search for paths on the learned potential PET-MAD-S 1.6 (101 atoms): 3,167 s on 4 vCPUs (AMD EPYC).", "r²SCAN relaxation of an element's crystal in our DFT code (1 atoms): 8 s on 8 vCPUs (AMD EPYC).", "PBEsol relaxation of an element's crystal in our DFT code (1 atoms): 7 s on 8 vCPUs (AMD EPYC).", "RPBE relaxation of an element's crystal in our DFT code (1 atoms): 8 s on 8 vCPUs (AMD EPYC).", "searches for lower electronic states, and single points in r²SCAN, PBEsol and RPBE, in our DFT code, 2 runs (100 atoms): 63 to 140 s each on one H200."]}